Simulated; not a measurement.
{"series": "Knocking atoms off Si(111), with one Cl on each top Si atom, then modified (Cl replaced by F: 3 in the cell, or 2.6 per nm²), along the normal", "what_changes": "the kicked atoms", "about": "These values are gathered from the members' own records, and the series may have further members that aren't given here. A pair of members is compared in the methods that have both. The methods disagree on it if two put it in opposite orders, each by more than any stated margin, and it's otherwise too close to tell if one is within that margin. Signs are counted likewise. A percentage is null where the mean size is within the margin. Agreement between methods doesn't show that they're right.", "quantities": [{"quantity": "the least kick that takes it off, in eV", "methods_and_checks": ["Molecular dynamics in r²SCAN in VASP, on few k-points, with each threshold found to within 3%. Where surfaces are compared, each has one site, chosen for its few bonds to the host, and beside a foreign atom if any is. It needn't be the easiest site. A group's atoms all get the same velocity, and the threshold for a recoil of just one of them could be quite different. A sample was searched again in other functionals. Three thresholds in r²SCAN were checked against electron-beam damage. A threshold's largest part is the energy to free an atom, which was checked by 24 elements' cohesive energies, without zero-point or spin–orbit terms. In r²SCAN those are a mean of 0.36 eV (6%) off, and the differences between elements 0.51 eV (25%), of which 94% have the right sign. The three thresholds meet the marks that were set beforehand, but those differences miss theirs, of 20%, so a comparison between elemental solids is rough."], "members": [{"member": "F from atom 41, with 1 bond to Si", "r²SCAN": 6.61}, {"member": "SiF from atom 38, with 3 bonds to Si", "r²SCAN": 7.38}]}, {"quantity": "the frozen removal energy, in eV", "methods_and_checks": ["In VASP, on few k-points. The energy to take the kicked atoms far away with every atom frozen, theirs and the slab's, as single points on the r²SCAN structure. The slab and the free atoms are each neutral, and each the lowest that a few starting spins led to. The other methods start from r²SCAN's electronic states, and only rVV10 has long-range dispersion. Nothing relaxes, so it's more than a desorption energy. It can't be measured."], "members": [{"member": "F from atom 41, with 1 bond to Si", "r²SCAN": 5.73, "r²SCAN+rVV10": 5.79, "PBEsol": 6.09, "RPBE": 5.5, "HSE06": 5.6}, {"member": "SiF from atom 38, with 3 bonds to Si", "r²SCAN": 6.18, "r²SCAN+rVV10": 6.39, "PBEsol": 5.97, "RPBE": 5.24, "HSE06": 6.27}], "agreement": {"margin": 0.1, "all methods": {"on_each_member's_sign": {"agree": 2, "disagree": 0}, "on_each_pair's_order": {"agree": 0, "disagree": 1}}, "r²SCAN+rVV10 against r²SCAN": {"on_each_member's_sign": {"agree": 2, "disagree": 0}, "on_each_pair's_order": {"agree": 1, "disagree": 0}, "mean_difference": 0.135, "mean_absolute_difference_as_percent_of_the_mean_size": 2.3, "mean_absolute_difference_in_changes_between_members_as_percent_of_their_mean_size": 33.3}, "PBEsol against r²SCAN": {"on_each_member's_sign": {"agree": 2, "disagree": 0}, "on_each_pair's_order": {"agree": 0, "disagree": 1}, "mean_difference": 0.075, "mean_absolute_difference_as_percent_of_the_mean_size": 4.8, "mean_absolute_difference_in_changes_between_members_as_percent_of_their_mean_size": 126.7}, "RPBE against r²SCAN": {"on_each_member's_sign": {"agree": 2, "disagree": 0}, "on_each_pair's_order": {"agree": 0, "disagree": 1}, "mean_difference": -0.585, "mean_absolute_difference_as_percent_of_the_mean_size": 9.8, "mean_absolute_difference_in_changes_between_members_as_percent_of_their_mean_size": 157.8}, "HSE06 against r²SCAN": {"on_each_member's_sign": {"agree": 2, "disagree": 0}, "on_each_pair's_order": {"agree": 1, "disagree": 0}, "mean_difference": -0.02, "mean_absolute_difference_as_percent_of_the_mean_size": 1.8, "mean_absolute_difference_in_changes_between_members_as_percent_of_their_mean_size": 48.9}}}]}